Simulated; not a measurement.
{"formula": "CaRh6GeAs3", "space_group": "P-6m2", "property": "optical response and colour of a metal", "method": {"name": "r²SCAN", "program": "dft", "known_error": "In our tests on 21 metals, its reflectance near 633 nm missed the measured one by 4 percentage points in the median, but by 19 to 28 in copper, TiN and AuAl₂, and in an earlier test by 38 in VN."}, "notes": ["The spectrum is that of independent particles, without local fields or spin–orbit coupling. The free electrons' damping isn't calculated, but taken as 0.1 eV. The transitions between bands are smeared by 0.1 eV, and their lifetimes, which would smooth peaks and dips, are left out.", "A reflectance is a flat surface's at normal incidence, and the colour is that of its mirror reflection in daylight. They and ε are means over polarisations. The film is free-standing and has that mean ε, and the sunlight is AM1.5G. The sphere is far smaller than the wavelength, and a value for a range is a mean over photon energy. The dip is the lowest clear local minimum from 390 to 750 nm, and its place is only rough.", "The lowest plasmon is taken as the first energy at which ε₁ rises through zero with an ε₂ under 2, or under 5 if that zero is sharp. The strongest peak of energy loss can lie far higher. Over 8 eV ε₁ often grazes zero, so the plasmon can be many eV wide, and another zero could have counted. Its energy hasn't been tested against measurement."], "values": {"unscreened_plasma_energy_of_free_electrons_eV": 2.99, "least_unscreened_plasma_energy_over_polarisations_eV": 2.86, "polarisation_of_plasmon_and_onset": "none, as they are those of the mean ε", "lowest_plasmon_eV": 20.36, "interband_onset_eV": null, "reflectance_percent": {"450 nm": 54, "550 nm": 51, "633 nm": 52, "650 nm": 52}, "permittivity_at_633_nm": {"ε1": 4.4, "ε2": 21}, "dip_in_reflectance": {"wavelength_nm": 600, "reflectance_percent": 51}, "interband_ε2": {"0.5 eV": 47, "0.75 eV": 39, "1 eV": 25, "1.25 eV": 24, "1.5 eV": 24, "2 eV": 20, "3 eV": 14, "5 eV": 7.5}, "colour_CIELAB": {"L*": 77, "a*": 1, "b*": -2, "C*": 3}, "sunlight_absorbed_by_an_opaque_piece_percent": 46, "daylight_through_a_10_nm_film_percent": 22, "width_of_hyperbolic_range_eV": 0.0, "absorption_of_a_small_sphere_in_water_um2_per_um3": {"400 to 700 nm": 13, "700 to 1350 nm": 4.7}, "mean_interband_ε2_from_800_to_2500_nm": 30}, "structure": {"cell": {"a": 7.217, "c": 3.77}, "sites": [["Ca", "1a", 0, 0, 0], ["Rh", "3j", 0.536, 0.464, 0], ["Rh", "3k", 0.2002, 0.7998, 0.5], ["Ge", "1c", "1/3", "2/3", 0], ["As", "3k", 0.8114, 0.1886, 0.5]], "relaxed_in": "r²SCAN", "starting_structure": "a guess, made by putting other elements into another crystal's structure, and relaxing or resizing it with learned potentials"}, "ground_state": {"method": "r²SCAN", "program": "dft", "energy_above_hull_meV_per_atom": 0, "magnetic_order": "none"}, "notes_on_the_results": {"notes": ["The free electrons' plasma energy is 2.99 eV (3.1 across c and 2.9 along c). The mean ε₁ first rises through zero at 0.61 eV, but with an ε₂ of 46 that is too damped to count as a plasmon. The lowest zero that is sharp, or has little loss, is the plasmon at 20.36 eV.", "The mean ε₂ of the transitions between bands is already over 1 at 0.3 eV, the lowest energy that is looked at, so no onset is given. A clear window, in which it stays under 1 just above the plasmon, is looked for only where the plasmon lies under 5 eV.", "The absorption of a small sphere of it in water has no strong, clear peak between 0.5 and 5 eV, but rises to 60 μm² per μm³ by 5 eV. The sphere's plasmon needs ε₁ near −3.5 and a small ε₂.", "From 3.34 eV to 4.22 eV, ε₁ is negative for one polarisation and positive for another, and that is the widest of several such stretches. But to count as hyperbolic it has to be larger in size than ε₂ in both, and no such range is 0.05 eV wide. Within that stretch it comes nearest at 3.56 eV, where ε is −1.6 + 11i across c and 2.0 + 11i along c."]}, "run_times": {"this_property": ["r²SCAN single point with independent-particle optics (11 atoms, 432 k-points, 175 bands, k·p interpolation between the k-points): 3.5 min on 4 vCPUs (Intel Xeon)."]}}